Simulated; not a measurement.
{"formula": "AgPdTi2F11", "space_group": "C2/m", "property": "electric field gradients and quadrupole couplings", "method": {"name": "r²SCAN", "program": "dft", "known_error": "In our tests on 74 crystals, none a known magnet or with a U, 83 quadrupole couplings lay typically 10% from the measured ones, but small ones can be far off, and in four salts with nearly degenerate d orbitals Fe's Mössbauer splittings were mostly 1.6 to 3 times too large."}, "notes": ["The gradients are for atoms at rest. Vzz is the tensor's principal value of largest size. A coupling is the size of eQVzz/h, for the isotope's tabulated quadrupole moment Q (Stone, IAEA, INDC(NDS)-0833, 2021). A site's number counts its element's sites in the structure's order.", "The gradients are those of the magnetic state, whose order, uneven filling of the orbitals or slight distortion can give a site a gradient or an asymmetry that the structure's symmetry forbids. Where it makes a site's atoms differ, the largest is given. An NQR line leaves out the hyperfine field of that order, which would split it.", "The remaining notes are on the crystal's structure and ground state.", "r²SCAN can choose the wrong magnetic order, or give one to a crystal that really has none."], "caution": "Some of these results are doubtful; see the notes after them.", "structure": {"cell": {"a": 9.153, "b": 6.783, "c": 7.443, "beta": 116.29}, "sites": [["Ag", "2a", 0, 0, 0], ["Pd", "2c", 0, 0, 0.5], ["Ti", "4i", 0.493, 0, 0.7641], ["F", "2d", 0, 0.5, 0.5], ["F", "4g", 0, 0.3392, 0], ["F", "4i", 0.2651, 0, 0.6575], ["F", "4i", 0.288, 0, 0.1107], ["F", "8j", 0.0178, 0.2236, 0.3043]], "relaxed_in": "r²SCAN", "starting_structure": "a calculated one from the Open Quantum Materials Database"}, "values": {"sites": {"Ag": {"Vzz_1e21_V_per_m2": 7.05, "asymmetry": 0.63}, "Pd": {"Vzz_1e21_V_per_m2": null}, "Ti": {"Vzz_1e21_V_per_m2": -5.45, "asymmetry": 0.82, "Vzz_axis": "towards a neighbouring F", "isotope": "49Ti", "quadrupole_coupling_size_MHz": 32.5, "highest_NQR_line_MHz": 6.47}, "F1": {"Vzz_1e21_V_per_m2": 13.4, "asymmetry": 0.48}, "F2": {"Vzz_1e21_V_per_m2": -7.19, "asymmetry": 0.8}, "F3": {"Vzz_1e21_V_per_m2": 10.1, "asymmetry": 0.17}, "F4": {"Vzz_1e21_V_per_m2": 6.23, "asymmetry": 0.05}, "F5": {"Vzz_1e21_V_per_m2": 11.9, "asymmetry": 0.12}}}, "ground_state": {"method": "r²SCAN", "program": "dft", "energy_above_hull_meV_per_atom": 31, "magnetic_order": "antiferromagnetic"}, "notes_on_the_results": {"notes": ["In 10²¹ V/m², Vzz comes out as +2.1 (asymmetry 0.40) at Pd. That isn't given as a value, since it's what is left of large parts that cancel, on which our codes have disagreed.", "Where the asymmetry is near 1, Vzz's sign and axis say little.", "The remaining notes are on the crystal's structure and ground state.", "Without a U, the gap in r²SCAN of a compound with moments on an open d shell can be several times too narrow."]}, "run_times": {"this_property": ["r²SCAN single point with electric field gradients (30 atoms, 96 k-points, spin-polarised): 82 s on 16 vCPUs (AMD EPYC)."]}}